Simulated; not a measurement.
{"formula": "Nb6MnFe", "space_group": "I4/mmm", "property": "electric field gradients and quadrupole couplings", "method": {"name": "r²SCAN", "program": "dft", "known_error": "In our tests on 74 crystals, none a known magnet or with a U, 83 quadrupole couplings lay typically 10% from the measured ones, but small ones can be far off, and in four salts with nearly degenerate d orbitals Fe's Mössbauer splittings were mostly 1.6 to 3 times too large."}, "notes": ["The gradients are for atoms at rest. Vzz is the tensor's principal value of largest size. A coupling is the size of eQVzz/h, for the isotope's tabulated quadrupole moment Q (Stone, IAEA, INDC(NDS)-0833, 2021). A site's number counts its element's sites in the structure's order.", "The gradients are those of the magnetic state, whose order, uneven filling of the orbitals or slight distortion can give a site a gradient or an asymmetry that the structure's symmetry forbids. Where it makes a site's atoms differ, the largest is given. An NQR line leaves out the hyperfine field of that order, which would split it.", "The remaining notes are on the crystal's structure and ground state.", "r²SCAN puts the magnetic metals Cr, Fe and Co too low in energy beside many of their compounds, so one that has been made can seem unstable, most of all where that element is among its competing phases.", "r²SCAN can give a metal moments that are too large, or that the real one lacks, and can choose the wrong order."], "caution": "Some of these results are doubtful; see the notes after them.", "values": {"sites": {"Nb1": {"Vzz_1e21_V_per_m2": 4.22, "asymmetry": 0.0, "Vzz_axis": "along c", "isotope": "93Nb", "quadrupole_coupling_size_MHz": 32.6, "highest_NQR_line_MHz": 5.44}, "Nb2": {"Vzz_1e21_V_per_m2": 1.24, "asymmetry": 0.47, "Vzz_axis": "along c (towards a neighbouring Nb)", "isotope": "93Nb", "quadrupole_coupling_size_MHz": 9.62, "highest_NQR_line_MHz": 1.57}, "Mn": {"Vzz_1e21_V_per_m2": -2.57, "asymmetry": 0.0, "isotope": "55Mn", "quadrupole_coupling_size_MHz": 20.5, "highest_NQR_line_MHz": 6.16}, "Fe": {"Vzz_1e21_V_per_m2": -3.4, "asymmetry": 0.0}}}, "structure": {"cell": {"a": 4.568, "c": 12.764}, "sites": [["Nb", "4e", 0, 0, 0.2475], ["Nb", "8g", 0, 0.5, 0.1205], ["Mn", "2a", 0, 0, 0], ["Fe", "2b", 0, 0, 0.5]], "relaxed_in": "r²SCAN", "starting_structure": "a calculated one from the Alexandria database"}, "ground_state": {"method": "r²SCAN", "program": "dft", "energy_above_hull_meV_per_atom": 73, "magnetic_order": "antiferromagnetic"}, "notes_on_the_results": {"notes": ["At Nb2, a coarser mesh of k-points changes the gradient by 7%.", "By Löwdin's projections, Nb1's d orbitals hold 4.43 electrons, and dxy + dx²−y² − (dxz + dyz)/2 − dz² is 0.00, with z along the axis of Vzz; Nb2's d orbitals hold 4.37 electrons, and dxy + dx²−y² − (dxz + dyz)/2 − dz² is +0.01, with z along the axis of Vzz. These counts move charge from anions to cations, so they compare only between sites with like neighbours, and to about 0.03 electron. A positive imbalance makes Vzz more positive, but uneven p orbitals, which aren't counted, often outweigh it.", "At Mn and Fe, a coarser mesh of k-points may change the gradient by up to a quarter, or by 0.04 × 10²¹ V/m² where it is small."]}, "run_times": {"this_property": ["r²SCAN single point with electric field gradients, 2 runs (16 atoms, spin-polarised): 36 s (324 k-points) and 42 s (726 k-points) on 16 vCPUs (AMD EPYC).", "r²SCAN single point (16 atoms, 392 k-points, spin-polarised): 42 s on 16 vCPUs (AMD EPYC).", "Together these used 32 vCPU-minutes."]}}